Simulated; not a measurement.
{"formula": "Nb5Mo4Rh", "space_group": "P4/mmm", "property": "orbital make-up of the electronic states", "method": {"name": "r²SCAN, with Löwdin's projections of the states", "program": "our DFT code", "known_error": "In our tests on 61 crystals, our DFT code and VASP agreed within 0.05 eV on a centre and 1 point on a share nine times in ten, but another choice of orbitals often changes a share by 10 to 60% of itself, and typically moves a centre by 0.1 eV, or by 0.3 for an early metal's d and 0.7 for a metal's p."}, "notes": ["Our DFT code projects the states on free atoms' orbitals, made orthogonal by Löwdin's method, and our own script averages over energy, so counts and shares are approximate.", "A shell's centre is the mean energy of the middle 80% of its filled states, over all its element's atoms, and its marks are the means around their 10% and 90% points. Its count includes its share of the bonds, so a formally empty shell has one too.", "Energies are from the Fermi level, and states are counted down to −12 eV, or −17 for Nb 4d and Mo 4d. A shell may have gaps between its marks, so its centre is a mean and needn't be a level. Weight in a distant band can pull a mark far out, and the centre too.", "Densities of states are of both spins, and are converged to about 5%, except beside narrow peaks and in dips. Those at the Fermi level are averaged over about 0.1 eV, so beside a steep edge they take in its tail.", "The rest of the states lies in shells that aren't named, such as most elements' outer s, or in no orbital, as between the atoms. Most metals' empty p shells aren't projected on, so their neighbours' counts and shares take in part of that weight."], "structure": {"cell": {"a": 3.219, "c": 15.997}, "sites": [["Nb", "1a", 0, 0, 0], ["Nb", "2g", 0, 0, 0.2017], ["Nb", "2g", 0, 0, 0.399], ["Mo", "2h", 0.5, 0.5, 0.1003], ["Mo", "2h", 0.5, 0.5, 0.3033], ["Rh", "1d", 0.5, 0.5, 0.5]], "relaxed_in": "r²SCAN", "starting_structure": "a calculated one from the Alexandria database"}, "values": {"filled_shells": {"Nb 4d": {"electrons_per_atom": 4.1, "centre_eV": -2.41, "lower_mark_eV": -4.2, "upper_mark_eV": -0.7}, "Mo 4d": {"electrons_per_atom": 5.3, "centre_eV": -2.15, "lower_mark_eV": -3.9, "upper_mark_eV": -0.6}, "Rh 4d": {"electrons_per_atom": 8.2, "centre_eV": -3.36, "lower_mark_eV": -4.7, "upper_mark_eV": -1.3}}, "states_at_the_fermi_level_per_eV_per_atom": 0.58, "mean_states_per_eV_per_atom_in_ranges_from_the_fermi_level": {"−1.5 to 0 eV": 1.05, "−0.3 to 0 eV": 0.58, "0 to 0.3 eV": 0.73, "0 to 1.5 eV": 0.69}, "shares_at_the_fermi_level_percent": {"Mo 4d": 38, "Nb 4d": 36, "Rh 4d": 11, "the rest": 15}, "states_at_the_fermi_level_per_eV_per_atom_of_its_element": {"Nb 4d": 0.41, "Mo 4d": 0.55, "Rh 4d": 0.6}}, "ground_state": {"method": "r²SCAN", "program": "our DFT code", "energy_above_hull_meV_per_atom": 28, "magnetic_order": "none"}, "notes_on_the_results": {"notes": ["Within 1.5 eV of the Fermi level the density of states, per eV and atom and averaged over about 0.1 eV, is highest (1.41) at −1.05 eV. Within 1.5 eV of the Fermi level it is lowest (0.51) at +1.15 eV."]}, "run_times": {"this_property": ["Our DFT code, r²SCAN single point with density of states (10 atoms, 363 k-points, 2,000-point k-mesh for the density of states): 20 s on 16 vCPUs (Intel Xeon)."]}}